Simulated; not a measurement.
{"formula": "YIr2Ge2", "space_group": "P4/nmm", "property": "optical response and colour of a metal", "method": {"name": "r²SCAN", "program": "dft", "known_error": "In our tests on 21 metals, its reflectance near 633 nm missed the measured one by 4 percentage points in the median, but by 19 to 28 in copper, TiN and AuAl₂, and in an earlier test by 38 in VN."}, "notes": ["The spectrum is that of independent particles, without local fields or spin–orbit coupling. The free electrons' damping isn't calculated, but taken as 0.1 eV. The transitions between bands are smeared by 0.1 eV, and their lifetimes, which would smooth peaks and dips, are left out.", "A reflectance is a flat surface's at normal incidence, and the colour is that of its mirror reflection in daylight. They and ε are means over polarisations. The film is free-standing and has that mean ε, and the sunlight is AM1.5G. The sphere is far smaller than the wavelength, and a value for a range is a mean over photon energy.", "The lowest plasmon is taken as the first energy at which ε₁ rises through zero with an ε₂ under 2, or under 5 if that zero is sharp. The strongest peak of energy loss can lie far higher. Over 8 eV ε₁ often grazes zero, so the plasmon can be many eV wide, and another zero could have counted. Its energy hasn't been tested against measurement."], "values": {"unscreened_plasma_energy_of_free_electrons_eV": 3.95, "least_unscreened_plasma_energy_over_polarisations_eV": 2.21, "polarisation_of_plasmon_and_onset": "across c", "lowest_plasmon_eV": 19.12, "interband_onset_eV": null, "reflectance_percent": {"450 nm": 43, "550 nm": 50, "633 nm": 53, "650 nm": 55}, "permittivity_at_633_nm": {"ε1": -1.1, "ε2": 16}, "interband_ε2": {"0.5 eV": 42, "0.75 eV": 29, "1 eV": 41, "1.25 eV": 31, "1.5 eV": 22, "2 eV": 16, "3 eV": 11, "5 eV": 8.3}, "plasmonic_quality_−ε1/ε2_at_633_nm": 0.07, "colour_CIELAB": {"L*": 76, "a*": 0, "b*": 6, "C*": 6}, "sunlight_absorbed_by_an_opaque_piece_percent": 45, "daylight_through_a_10_nm_film_percent": 29, "width_of_hyperbolic_range_eV": 0.0, "absorption_of_a_small_sphere_in_water_um2_per_um3": {"400 to 700 nm": 18, "700 to 1350 nm": 5.8}, "mean_interband_ε2_from_800_to_2500_nm": 32}, "structure": {"origin_choice": 2, "cell": {"a": 4.195, "c": 10.07}, "sites": [["Y", "2c", 0.25, 0.25, 0.2527], ["Ir", "2a", 0.75, 0.25, 0], ["Ir", "2c", 0.25, 0.25, 0.6293], ["Ge", "2b", 0.75, 0.25, 0.5], ["Ge", "2c", 0.25, 0.25, 0.8679]], "relaxed_in": "r²SCAN", "starting_structure": "a calculated one from the Alexandria database"}, "ground_state": {"method": "r²SCAN", "program": "dft", "energy_above_hull_meV_per_atom": 8, "magnetic_order": "none"}, "notes_on_the_results": {"notes": ["The free electrons' plasma energy is 3.95 eV (4.6 across c and 2.2 along c). The plasmon is given for light polarised across c, where the crystal conducts best. That polarisation's ε₁ first rises through zero at 1.39 eV, but with an ε₂ of 15 that is too damped to count as a plasmon. The lowest zero that is sharp, or has little loss, is the plasmon at 19.12 eV.", "Up to 8 eV, the mean ε₂ of the transitions between bands has a local peak of 41 at 1.0 eV. For light polarised across c, the ε₂ of the transitions between bands is already over 1 at 0.3 eV, the lowest energy that is looked at, so no onset is given. A clear window, in which it stays under 1 just above the plasmon, is looked for only where the plasmon lies under 5 eV.", "At 633 nm, by axis, ε is 1.9 + 18i across c and −7.1 + 14i along c. Depending on the polarisation, it reflects 50% across c and 60% along c, a contrast of 10 points.", "The absorption of a small sphere of it in water has no strong, clear peak between 0.5 and 5 eV, but rises to 46 μm² per μm³ by 5 eV. The sphere's plasmon needs ε₁ near −3.5 and a small ε₂.", "From 1.40 eV to 2.45 eV, ε₁ is negative for one polarisation and positive for another, and that is the widest of several such stretches. But to count as hyperbolic it has to be larger in size than ε₂ in both, and no such range is 0.05 eV wide. Within that stretch it comes nearest at 1.52 eV, where ε is 4.6 + 17i across c and −12 + 33i along c.", "The remaining notes are on the crystal's structure and ground state.", "An estimate puts this formula's other structure higher. It rests on a stored DFT result in the DFT code's r²SCAN."]}, "run_times": {"this_property": ["r²SCAN single point with independent-particle optics (10 atoms, 384 k-points, 192-point k-mesh for the optics, 159 bands, k·p interpolation between the k-points): 1.8 min on 4 vCPUs (AMD EPYC)."]}}